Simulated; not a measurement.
{"film": "amorphous In–Ga–Zn oxide (In:Ga:Zn = 2:3:1)", "defect": "an oxygen vacancy", "method": "Plane-wave PAW DFT in VASP 6.6.1, with the potentials In_d, Ga_d_GW, Zn, O and H, at 450 eV, in a periodic amorphous cell of about 72 metal atoms, made self-consistent at the one k-point (¼, ¼, ¼). Each run begins with a rough one in PBEsol, which in a charged cell gives a BRMIX warning, as it starts from neutral atoms. Every run is a single point at a structure that r²SCAN relaxed in our DFT code, in a cell that a learned potential had quenched. A defect's structure is a minimum from a search about one site. It needn't be the lowest there, nor its charge the stable one. The cell has one defect for about 100 O, and a uniform background cancels any charge. Its O are matched to the perfect film's by the least movement, which also names any vacant site, and a distance from the defect is from the nearest of that site and its H. r²SCAN and LAK are meta-GGAs, and HSE06 is a screened hybrid. A shift is a core electron's binding energy, as XPS sees it, less its element's mean in the perfect cell. An initial-state shift has no hole, and is that of the depth of r²SCAN's 1s level, for the metals too. A shift with the hole comes from the cost in total energy of taking an electron from one atom's O 1s, In 3d, Ga 2p or Zn 2p shell and out of the cell, while the valence electrons relax, without spin, and the atoms and the other core electrons are held. That cost less the 1s level's depth is set against its mean over eight O, or two atoms of that metal, drawn at random from the perfect cell, and the difference is added to the initial-state shift. A defect's cell is aligned with the perfect one on the levels of the half of the atoms that lie furthest from the defect. The atoms described are any hydroxyl's O, the nearest metal to any H on metal and, where electrons are trapped, the nearby metal or pair of metals whose spheres gain most s electrons in r²SCAN. Beside an H, those must also match the metals that hold the electrons in our DFT code. If that leaves no O or no metal, the most changed one is added, which is that within 4 Å whose 1s level the defect moves most, up or down. In, Ga and Zn count as bonded to O within 2.65, 2.35 and 2.5 Å, and to H within 2.45, 2.2 and 2.25, and H to O within 1.3.", "film's_making": "The film is modelled by 8 cubic, periodic and stoichiometric cells of 174 atoms, with no surface and no hydrogen of their own. A learned potential cooled each from a melt, at 10 K/ps from 1,900 to 700 K, at no pressure. r²SCAN relaxed the cells to zero pressure, though a cube keeps a shear stress of about 1 GPa, and aged them: it put a vacancy (neutral, and +2) or a proton at each O, or a hydride beside each metal atom, relaxed, undid that and relaxed again, and kept any form that was over 0.04 eV lower with no O–O or metal–metal bond. A wider search can still find lower ones. A sputtered or ALD film isn't made so, and its structure may differ.", "known_errors": "An initial-state shift can have the wrong sign beside a defect: in our first 450 or so defects, r²SCAN's hole added 0.4 to 1.0 eV at a hydroxyl, and took 0.3 to 1.0 eV from a metal with trapped electrons, 0.2 ± 0.1 from a hydride's metal and 0.1 ± 0.2 from an O beside a vacancy. Beside a charged defect that was alone, with no free carriers, the shifts would be roughly 0.2 eV higher for each positive charge and lower for each negative one, which can be 100% of them, and that isn't added. The few drawn atoms leave the zero of the shifts with a hole unsure by about 0.04 eV, or 8% of a shift of 0.5 eV. In five defects' cells, a cutoff of 600 eV or four k-points moved r²SCAN's shifts by at most 0.01 eV, or 2% of their mean size. Between gases, such shifts were within about 5% of those of PySCF with all electrons, though each metal had only two or three gases. No larger cell was tried, and no second code has repeated a film.", "lab_check": "Against hydroxyls' measured O 1s shifts in eight crystalline hydroxides and oxyhydroxides, r²SCAN's were 14% (0.16 eV) off on average, mostly too small, which passes our bar of 25%. LAK's and HSE06's were 12% off. In amorphous InGaZnO₄, ZnGa₂O₄ and ZnAl₂O₄, seven separations of O 1s from a metal's line, less the same in that metal's own oxide, were 92% (0.23 eV) off in r²SCAN, which misses that bar, though the sources themselves scatter by 0.1 to 0.3 eV. The shifts of metal–metal bonds in GaSe and InSe had the right sign and were 33% too small, but are too few for a test. No shift at a vacancy or a hydride was checked.", "series": "XPS shifts: oxygen vacancies in amorphous In–Ga–Zn oxide (In:Ga:Zn = 2:3:1)", "cell": {"name": "cell 1, site 82", "atoms_with_no_defect": "In24 Ga36 Zn12 O102", "side_Å": 13.03, "film's_density_g/cm³": 5.81}, "charge": "+2", "metals_about_the_vacant_site_in_the_perfect_film": "In2GaZn", "atoms_within_4_Å_of_the_defect_or_described_below,_by_their_numbers_in_this_cell,_xyz_in_Å": "the vacant site: 0.00 0.00 0.00; O 102: 1.52 0.02 -0.16; Ga 30: 0.73 0.37 1.51; Zn 63: 0.96 -1.79 -0.61; O 82: -1.11 -0.05 1.81; O 109: -1.47 -0.08 -1.71; In 23: -0.12 1.48 -1.86; In 14: -2.40 -0.79 0.12; O 103: -1.02 -2.57 -0.32; O 97: -1.37 2.57 -0.33; O 89: 1.07 2.09 1.95; O 91: 1.28 -0.94 2.75; O 90: 1.34 2.77 -1.18; O 84: 0.73 -2.45 -2.41; In 1: 0.24 3.48 0.60; O 136: 0.87 0.58 -3.62; O 106: 2.04 -3.20 0.29; In 12: 3.75 0.52 -0.59; In 0: -0.72 -1.39 3.53; O 167: -3.79 0.76 0.45; Ga 49: -2.28 -0.84 -3.17", "about_this_form": ["The film doesn't go back once this defect is undone, so its changes include a lasting rearrangement."], "atoms": [{"line": "O 1s of atom 102", "is": "the most changed O within 4 Å", "neighbours_(and_how_many_O_each_metal_has)": "Ga at 1.88 Å (4 O), Zn at 1.94 Å (4 O), In at 2.33 Å (5 O)", "from_the_defect_Å": 1.53, "in_the_perfect_film": "Ga at 1.84 Å (4 O), Zn at 2.02 Å (4 O), In at 2.04 Å (5 O)", "moved_from_there_Å": 1.03, "initial-state_shift_in_r²SCAN_eV": 0.6, "of_which_the_change_from_the_perfect_film_eV": 1.06, "shift_with_the_hole_eV": {"r²SCAN": 0.32, "LAK": 0.35, "HSE06": 0.32}}, {"line": "In 3d of atom 12", "is": "the most changed metal within 4 Å", "neighbours": "O at 2.06, 2.10, 2.14, 2.33 and 2.54 Å; nearest metal Ga at 3.12 Å", "from_the_defect_Å": 3.83, "in_the_perfect_film": "O at 2.04, 2.08, 2.10, 2.15 and 2.20 Å; nearest metal Ga at 2.95 Å", "moved_from_there_Å": 0.43, "initial-state_shift_in_r²SCAN_eV": 1.0, "of_which_the_change_from_the_perfect_film_eV": 1.03, "shift_with_the_hole_eV": {"r²SCAN": 0.89, "LAK": 0.92, "HSE06": 0.97}}], "other_atoms_within_4_Å": {"columns": "the atom (and its neighbours), its distance from the defect in Å, its initial-state shift in r²SCAN, and the change in that from the perfect film, in eV", "rows": ["Ga 30 (4 O) 1.72 0.09 0.26", "Zn 63 (4 O) 2.12 0.25 -0.03", "O 82 (In2Ga, was In3Zn) 2.13 0.35 0.56", "O 109 (In2Ga) 2.26 0.10 0.38", "In 23 (5 O, was 6 O) 2.38 0.15 0.26", "In 14 (6 O) 2.52 -0.01 -0.17", "O 103 (InGa2Zn, was InGa2) 2.78 0.09 0.13", "O 97 (In4) 2.93 -0.57 -0.15", "O 89 (InGaZn) 3.05 -0.07 -0.09", "O 91 (InGa2) 3.18 0.49 -0.05", "O 90 (In3) 3.29 -0.66 0.08", "O 84 (InGaZn) 3.51 -0.03 -0.20", "In 1 (6 O) 3.54 -0.39 0.00", "O 136 (In2Ga) 3.77 0.20 0.17", "O 106 (In2Zn2) 3.80 0.32 -0.01", "In 0 (5 O) 3.86 0.23 0.27", "O 167 (In2Ga) 3.89 -0.61 -0.67", "Ga 49 (4 O) 3.99 0.28 0.17"]}, "initial-state_shifts_in_r²SCAN_of_the_cell's_101_O": {"mean_change_from_the_perfect_film_of_the_12_within_4_Å_eV": 0.1, "greatest_eV": {"here": 1.0, "at_the_same_sites_in_the_perfect_film": 1.22}, "number_over_+0.8_eV": {"here": 3, "at_the_same_sites_in_the_perfect_film": 3}}, "rough_addition_to_the_shifts_beside_the_defect_if_it_were_alone,_with_no_background_or_free_carriers,_as_a_point_charge_in_the_film's_calculated_static_permittivity_eV": 0.4, "mean_seconds_for_one_hole_on_16_vCPUs,_with_the_last_two_starting_from_r²SCAN's_orbitals": {"the start in PBEsol": 274, "r²SCAN": 450, "LAK": 546, "HSE06": 2972}, "run_times": ["r²SCAN ground state, with core levels and field gradients, in VASP, 2 runs (173 to 174 atoms): 530 to 693 s each on 16 vCPUs (AMD EPYC, Intel Xeon).", "single points with a core hole in r²SCAN, then LAK, then HSE06, in VASP, 2 runs (173 atoms): 3,973 to 4,512 s each on 16 vCPUs (AMD EPYC, Intel Xeon).", "LAK ground state, with core levels and field gradients, in VASP (173 atoms): 1,005 s on 16 vCPUs (AMD EPYC).", "HSE06 ground state, with core levels and field gradients, in VASP (173 atoms): 3,971 s on 16 vCPUs (AMD EPYC)."]}